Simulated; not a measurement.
{"formula": "Sr2RhPd3In4", "space_group": "P-4m2", "property": "electric field gradients and quadrupole couplings", "method": {"name": "r²SCAN", "program": "our DFT code", "known_error": "In our tests on 74 crystals, 83 quadrupole couplings of various elements lay typically 10% from the measured ones, and within 25% four times in five, though small ones can be far off."}, "notes": ["The gradients are for atoms at rest. Vzz is the tensor's principal value of largest size. A coupling is the size of eQVzz/h, for the isotope's tabulated quadrupole moment Q (Stone, IAEA, INDC(NDS)-0833, 2021). A site's number counts its element's sites in the structure's order.", "Spin–orbit coupling is left out, which can move the gradients at and beside In. In our tests it moved some heavy elements' by next to nothing, and Bi's in Bi₂Se₃ by over half."], "caution": "Some of these results are doubtful; see the notes after them.", "values": {"sites": {"Sr": {"Vzz_1e21_V_per_m2": -0.92, "asymmetry": 0.77, "isotope": "87Sr", "quadrupole_coupling_size_MHz": 6.76, "highest_NQR_line_MHz": 1.07}, "Rh": {"Vzz_1e21_V_per_m2": 0.41, "asymmetry": 0.0}, "Pd1": {"Vzz_1e21_V_per_m2": 6.71, "asymmetry": 0.0, "isotope": "105Pd", "quadrupole_coupling_size_MHz": 107, "highest_NQR_line_MHz": 32.1}, "Pd2": {"Vzz_1e21_V_per_m2": -1.89, "asymmetry": 0.04, "isotope": "105Pd", "quadrupole_coupling_size_MHz": 30.2, "highest_NQR_line_MHz": 9.06}, "In1": {"Vzz_1e21_V_per_m2": -0.71, "asymmetry": 0.0, "Vzz_axis": "along c", "isotope": "115In", "quadrupole_coupling_size_MHz": 13.3, "highest_NQR_line_MHz": 2.21}, "In2": {"Vzz_1e21_V_per_m2": -1.23, "asymmetry": 0.0, "Vzz_axis": "along c", "isotope": "115In", "quadrupole_coupling_size_MHz": 23.0, "highest_NQR_line_MHz": 3.84}, "In3": {"Vzz_1e21_V_per_m2": 6.22, "asymmetry": 0.92, "Vzz_axis": "at right angles to c", "isotope": "115In", "quadrupole_coupling_size_MHz": 116, "highest_NQR_line_MHz": 18.0}}}, "structure": {"cell": {"a": 4.595, "c": 10.943}, "sites": [["Sr", "2g", 0, 0.5, 0.2382], ["Rh", "1a", 0, 0, 0], ["Pd", "1b", 0.5, 0.5, 0], ["Pd", "2g", 0, 0.5, 0.6341], ["In", "1c", 0.5, 0.5, 0.5], ["In", "1d", 0, 0, 0.5], ["In", "2g", 0, 0.5, 0.8776]], "relaxed_in": "r²SCAN", "starting_structure": "a calculated one from the Alexandria database"}, "ground_state": {"method": "r²SCAN", "program": "our DFT code", "energy_above_hull_meV_per_atom": 31, "magnetic_order": "none"}, "notes_on_the_results": {"notes": ["At In1, a coarser mesh of k-points changes the gradient by 23%.", "At In2, a coarser mesh of k-points changes the gradient by 13%.", "By Löwdin's projections, In1's p orbital along the axis of Vzz holds 0.73 electrons, and the two across it 0.66 each on average; In2's p orbital along the axis of Vzz holds 0.73 electrons, and the two across it 0.66 each on average; In3's p orbital along the axis of Vzz holds 0.69 electrons, and the two across it 0.73 each on average. These counts move charge from anions to cations, so they compare only between sites with like neighbours, and to about 0.03 electron. In our tests an imbalance of under 0.2 electron followed the gradient poorly.", "The gradient at Pd1 and Pd2 is what is left of large parts that cancel. In our repeats of gradients over 0.3 × 10²¹ V/m² that passed our other checks, our DFT code's and VASP's sizes differed by over a quarter at 3 of 36 sites of Pd and 12 of 55 of Pt.", "At Sr, Rh, Pd1 and Pd2, a coarser mesh of k-points may change the gradient by up to a quarter, or by 0.04 × 10²¹ V/m² where it is small.", "Where the asymmetry is near 1, Vzz's sign and axis say little."]}, "run_times": {"this_property": ["Our DFT code, r²SCAN single point with electric field gradients (10 atoms, 1,620 k-points): 30 s on 16 vCPUs (AMD EPYC).", "Our DFT code, r²SCAN single point with electric field gradients (10 atoms, 784 k-points): 60 s on 4 vCPUs (AMD EPYC).", "Our DFT code, r²SCAN single point (10 atoms, 384 k-points): 49 s on 4 vCPUs (AMD EPYC).", "Together these used 15 vCPU-minutes."]}}